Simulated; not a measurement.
{"formula": "Ba5GaAl5", "space_group": "P-6m2", "property": "Bader charges", "method": {"name": "r²SCAN, with Bader's analysis of the density", "program": "our DFT code", "known_error": "In our tests on over 100 crystals, our DFT code's and VASP's mean charges of an element differed by 0.01 e in the median, and by about 0.3 e at most, in perchlorates, where our DFT code's match a calculation with all the electrons."}, "notes": ["Sites are numbered by element in the order of the structure's list, and are given only where an element's atoms differ by 0.05 e or more.", "A Bader charge is not an oxidation state: in a salt it's usually smaller, and in an alloy it also counts how the atoms share the space.", "Our own script averages the atoms' charges, and gives any maximum of the density on a bond between two like atoms of a non-metal or metalloid to those atoms.", "Electrons between the atoms, as in an electride, count as an atom's unless the density has a maximum there.", "The remaining notes are on the crystal's structure and ground state.", "r²SCAN can give a metal moments that are too large, or that the real one lacks, and can choose the wrong order."], "caution": "The crystal's structure or ground state is in some doubt; see the notes after the results.", "values": {"mean_charges_e": {"Ba": 1.03, "Ga": -1.82, "Al": -0.66}, "charges_of_unlike_sites_e": {"Al1": -0.9, "Al2": -0.51}, "mean_basin_volumes_Å3": {"Ba": 31.8, "Ga": 55.2, "Al": 28.2}}, "structure": {"cell": {"a": 6.019, "c": 11.312}, "sites": [["Ba", "1a", 0, 0, 0], ["Ba", "2h", "1/3", "2/3", 0.3283], ["Ba", "2i", "2/3", "1/3", 0.2056], ["Ga", "1c", "1/3", "2/3", 0], ["Al", "2g", 0, 0, 0.324], ["Al", "3k", 0.8236, 0.1764, 0.5]], "relaxed_in": "r²SCAN", "starting_structure": "a calculated one from the Alexandria database"}, "ground_state": {"method": "r²SCAN", "program": "our DFT code", "energy_above_hull_meV_per_atom": 17, "magnetic_order": "ferromagnetic", "kind_of_order_is_decided_in_this_method": false}, "notes_on_the_results": {"notes": ["The remaining notes are on the crystal's structure and ground state.", "The magnetic order is undecided, since the lowest states are too close to rank with confidence."]}, "run_times": {"this_property": ["Our DFT code, r²SCAN single point with Bader charges (11 atoms, 384 k-points, spin-polarised): 56 s on 16 vCPUs (AMD EPYC)."]}}